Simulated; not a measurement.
{"formula": "C12H16CoN2O6", "space_group": "C2/c", "property": "Bader charges", "method": {"name": "r²SCAN+rVV10, with Bader's analysis of the density", "program": "our DFT code", "known_error": "In our tests on over 100 crystals, our DFT code's and VASP's mean charges of an element differed by 0.01 e in the median, and by about 0.3 e at most, in perchlorates, where our DFT code's match a calculation with all the electrons."}, "notes": ["Sites are numbered by element in the order of the structure's list, and are given only where an element's atoms differ by 0.05 e or more.", "A Bader charge is not an oxidation state: in a salt it's usually smaller, and in an alloy it also counts how the atoms share the space.", "Our own script averages the atoms' charges, and gives any maximum of the density on a bond between two like atoms of a non-metal or metalloid to those atoms.", "The remaining notes are on the crystal's structure and ground state.", "Without a U, the gap in r²SCAN+rVV10 of a compound with moments on an open d shell can be several times too narrow.", "r²SCAN+rVV10 can choose the wrong magnetic order, or give one to a crystal that really has none."], "caution": "The crystal's structure or ground state is in some doubt; see the notes after the results.", "values": {"mean_charges_e": {"N": -1.33, "H": 0.22, "Co": 1.43, "C": 0.45, "O": -1.27}, "charges_of_unlike_sites_e": {"H1": 0.06, "H2": 0.08, "H3": 0.08, "H4": 0.09, "H5": 0.11, "H6": 0.05, "H7": 0.63, "H8": 0.64, "C1": -0.02, "C2": -0.04, "C3": 0.51, "C4": -0.02, "C5": 0.53, "C6": 1.71}, "mean_basin_volumes_Å3": {"N": 13.0, "H": 4.9, "Co": 9.1, "C": 10.1, "O": 16.1}}, "structure": {"cell": {"a": 15.964, "b": 6.175, "c": 14.231, "beta": 107.87}, "sites": [["N", "8f", 0.1158, 0.1726, 0.9418], ["H", "8f", 0.0192, 0.2432, 0.1541], ["H", "8f", 0.0803, 0.4248, 0.6242], ["H", "8f", 0.081, 0.4901, 0.9519], ["H", "8f", 0.1308, 0.0498, 0.682], ["H", "8f", 0.1393, 0.1524, 0.431], ["H", "8f", 0.1734, 0.404, 0.7892], ["H", "8f", 0.2078, 0.3522, 0.1667], ["H", "8f", 0.2509, 0.4394, 0.6404], ["Co", "4c", 0.25, 0.25, 0], ["C", "8f", 0.0004, 0.079, 0.3692], ["C", "8f", 0.0337, 0.2935, 0.6161], ["C", "8f", 0.0555, 0.3304, 0.9269], ["C", "8f", 0.0618, 0.0849, 0.6467], ["C", "8f", 0.0883, 0.0295, 0.4146], ["C", "8f", 0.2024, 0.4475, 0.3299], ["O", "8f", 0.1995, 0.2771, 0.2803], ["O", "8f", 0.2201, 0.4267, 0.111], ["O", "8f", 0.2359, 0.4609, 0.4217]], "relaxed_in": "r²SCAN+rVV10", "starting_structure": "a measured one from the Crystallography Open Database"}, "ground_state": {"method": "r²SCAN+rVV10", "program": "our DFT code", "energy_above_hull_meV_per_atom": 160, "magnetic_order": "antiferromagnetic", "kind_of_order_is_decided_in_this_method": false}, "notes_on_the_results": {"notes": ["The remaining notes are on the crystal's structure and ground state.", "Its volume ends 7% smaller than in the measured structure from which it began. The calculation leaves out thermal and zero-point expansion.", "The magnetic order is undecided, since the lowest states are too close to rank with confidence."]}, "run_times": {"this_property": ["Our DFT code, r²SCAN+rVV10 single point with Bader charges (74 atoms, 72 k-points, spin-polarised): 3.9 min on 16 vCPUs (Intel Xeon)."]}}